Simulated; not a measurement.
{"formula": "AlP", "crystal": "AlP", "space_group": "F-43m", "property": "how much a point defect lowers the lattice thermal conductivity", "of": {"defect": "a vacancy on Al's site", "site": "4a (0, 0, 0)", "charge": -3, "unpaired_electrons": 0, "masses_amu": {"Al": 27.0}, "1e20_per_cm3_as_percent_of_the_atoms": 0.2}, "series": ["Defects on Al's site in AlP, at a charge of −3, as scatterers of heat", "A vacancy on Al's site in AlP, at each charge, as a scatterer of heat", "A vacancy on Al's site in different crystals, at a charge of −3, as a scatterer of heat"], "method": {"programs": "VASP 6.6.1 for the forces, phono3py 4.13 for three-phonon scattering and the Boltzmann equation, FourPhonon 1.3 for four-phonon scattering, and our own scripts for the sum over the three lowest branches, isotope scattering (by Tamura's formula), relaxations, force constants and T-matrix", "steps": ["The defect was relaxed in r²SCAN from only 3 starting structures, which ended within 0.01 eV of each other, and the lowest was kept, so a lower structure may have been missed. Its charge and spin were chosen to give a closed shell, and we haven't checked that this charge is the stable one at any Fermi level.", "It was relaxed in r²SCAN in supercells of 64 and 216 sites, and from r²SCAN's structure in HSE06 and in PBEsol in 64, each at that method's own lattice constants, in a uniform background charge. Since one k-point can distort a defect in the small supercell, r²SCAN relaxed it there with 4 symmetric ones, and the force that one alone then leaves was taken out of the other two methods' relaxations. Its distances and stretching constants are given for the large supercell in r²SCAN, and for the small one in the other two.", "In each of those, force constants were calculated for the first neighbours of the vacant site, and for any far-moved or spin-bearing atoms and their neighbours, by moves of ±0.02 Å, with symmetry used for equivalent atoms. In r²SCAN's small supercell that was done for the nearest 16 atoms, out to about the second neighbours, and every method takes the outer ones' part from there. HSE06 and PBEsol take the change from the small supercell to the large one from r²SCAN. Further out, to about 11 Å, the change in the force constants comes from the defect's strain and the pure crystal's third-order constants.", "Each phonon's rate of scattering is the T-matrix's, which holds to all orders for one defect in an endless crystal (after Mingo and others, 2010). It's averaged over the defect's orientations, multiplied by the concentration, and added to the phonon's other rates. A rate that is given for a frequency is a weighted mean over the phonons within about 12% of it, each scaled to it as the fourth power (or within about 20% and as the square, for the pure crystal's). So near a sharp resonance it can be far from the rate at that very frequency. Mass and bonds interfere, so their separate parts don't add up to the whole. A resonance here is a frequency at which one scattering channel's phase shift rises through an odd multiple of π/2, where that channel scatters as strongly as it can. It may be sharp or very broad, and is counted only if the shift goes on by at least 0.1π before it falls back. The shifts are found with the crystal's spectrum smoothed over about 0.2% of its highest frequency, so a resonance that needs a sharper feature of that spectrum, such as a flat band's edge, isn't counted. In 200 tests on coarser grids of frequencies and wavevectors, 96% gave the same result within 3%. In the others the lowest resonance moved by up to 60%, or was found on only one grid.", "The pure crystal was relaxed in each method, at 0 K and with no thermal expansion. HSE06's was relaxed in r²SCAN with the hybrid's change in the forces and stress added, as found in a supercell of 64 atoms.", "Its harmonic force constants come from moving each atom by ±0.02 Å, in r²SCAN in a supercell of 216 atoms. HSE06's and PBEsol's are those, plus the method's own difference from r²SCAN in 64 atoms. Each supercell has one k-point, away from Γ, and a cutoff of 420 eV. The dipoles' long-range part has VASP's Born charges in PBEsol, and the electronic permittivity in r²SCAN from our DFT code. It's multiplied by 1.00 in HSE06 and 0.90 in PBEsol, as fitted to their distant force constants.", "Its third- and fourth-order constants were fitted to the forces in small, randomly shaken supercells, in r²SCAN and in PBEsol. HSE06 has no fit of its own. It takes r²SCAN's, with the third order multiplied by 1.00, the ratio of the two methods' cubic forces in one shaken supercell.", "The conductivity is the lattice's alone, with three-phonon, four-phonon and natural isotope scattering, and is a mean over directions unless one is named. Relaxation times were summed over a mesh of 29,791 wavevectors, except in the three lowest branches, which our own script summed over 6,000 distinct ones that crowd towards Γ. There the three- and four-phonon rates are interpolated, with the three-phonon ones near Γ calculated on meshes two and four times as fine. For longer waves than were calculated, both are taken to fall as the square of the frequency. What the full solution of the Boltzmann equation adds to the relaxation times' result was taken from a mesh of 9,261 wavevectors, and the tunnelling between branches was added."], "known_error": "This method missed our pass mark against measurements at 300 K. For 11 impurities that give few free carriers, r²SCAN's added thermal resistivity is typically off by a factor of 1.6, either way, where the mark was 1.5. The worst three are off by 2.5 to 3, and the conductivity itself typically by 22%. Of 21 pairs of their samples that differ clearly, 15 are in the right order. A twelfth impurity gave no result. It's much worse for dopants that give free carriers. For five in Si, 3C-SiC and GaN, the measured added resistivity is typically four times r²SCAN's, and can be far more, probably because the carriers' own scattering is left out. So these values aren't those of a crystal with that many free carriers. The change in the force constants is cut off beyond the nearest atoms, in every method alike. Against r²SCAN's own forces for a frozen sound wave, on ten dopants, that put the bonds' part of the scattering off by about 10% in the middle of the acoustic band, and by a typical factor of 1.5 (2.7 at worst) at the lowest frequencies tested, either way. Against published calculations of 12 defects, r²SCAN's added resistivity is within 40% for nine. For three shallow dopants it's about two to four times smaller than theirs, which we haven't explained."}, "results": {"r²SCAN": {"mean_conductivity_at_300_K_without_free_carriers_W_per_m_K": {"pure": 107, "1e17 per cm³": 107, "1e18 per cm³": 105, "1e19 per cm³": 87.9, "1e20 per cm³": 45.9, "1e21 per cm³": 16.5}, "defects_per_cm3_that_lower_it_by": {"a tenth": 4.5e+18, "half": 6.6e+19}, "with_1e20_defects_per_cm3": {"fall_at_300_K_percent": 57, "added_thermal_resistivity_at_300_K_m_K_per_kW": 12, "other_conductivities_W_per_m_K": {"at 200 K": {"pure": 195, "with_defects": 64.7}, "at 400 K": {"pure": 73.8, "with_defects": 36.7}, "at 600 K": {"pure": 44.3, "with_defects": 26.5}, "with boundaries that limit free paths to 20 nm, at 300 K": {"pure": 14.5, "with_defects": 9.81}, "with boundaries that limit free paths to 100 nm, at 300 K": {"pure": 37.5, "with_defects": 18.0}, "with boundaries that limit free paths to 1000 nm, at 300 K": {"pure": 76.3, "with_defects": 29.7}}, "below_which_half_of_the_heat_is_carried_by_relaxation_times_at_300_K": {"frequency_THz": {"pure": 3.4}, "free_path_nm": {"pure": 190}}, "mean_scattering_rates_of_phonons_at_300_K_per_ns": {"1 THz": {"by_the_defects": 0.36, "in_the_pure_crystal": 2.7}, "1.5 THz": {"by_the_defects": 1.9, "in_the_pure_crystal": 5.5}, "2 THz": {"by_the_defects": 6.8, "in_the_pure_crystal": 6.9}, "3 THz": {"by_the_defects": 52, "in_the_pure_crystal": 25}, "4 THz": {"by_the_defects": 120, "in_the_pure_crystal": 40}, "6 THz": {"by_the_defects": 110, "in_the_pure_crystal": 56}}}, "lowest_resonance": {"frequency_THz": 4.9}, "the_neighbours_of_the_empty_site": [{"to": "4 P", "distance_Å": 2.23}], "Al's_neighbours_in_the_pure_crystal": [{"to": "4 P", "distance_Å": 2.37, "stretching_constant_eV_per_Å2": 6.3}]}, "HSE06": {"mean_conductivity_at_300_K_without_free_carriers_W_per_m_K": {"pure": 107, "1e17 per cm³": 107, "1e18 per cm³": 104, "1e19 per cm³": 86.4, "1e20 per cm³": 44.3, "1e21 per cm³": 15.9}, "defects_per_cm3_that_lower_it_by": {"a tenth": 4.2e+18, "half": 6.2e+19}, "with_1e20_defects_per_cm3": {"fall_at_300_K_percent": 59, "added_thermal_resistivity_at_300_K_m_K_per_kW": 13, "other_conductivities_W_per_m_K": {"at 200 K": {"pure": 194, "with_defects": 62.4}, "at 400 K": {"pure": 73.2, "with_defects": 35.5}, "at 600 K": {"pure": 44.3, "with_defects": 25.9}, "with boundaries that limit free paths to 20 nm, at 300 K": {"pure": 14.3, "with_defects": 9.56}, "with boundaries that limit free paths to 100 nm, at 300 K": {"pure": 36.7, "with_defects": 17.3}, "with boundaries that limit free paths to 1000 nm, at 300 K": {"pure": 75.0, "with_defects": 28.3}}, "below_which_half_of_the_heat_is_carried_by_relaxation_times_at_300_K": {"frequency_THz": {"pure": 3.2}, "free_path_nm": {"pure": 220}}, "mean_scattering_rates_of_phonons_at_300_K_per_ns": {"1 THz": {"by_the_defects": 0.4, "in_the_pure_crystal": 2.7}, "1.5 THz": {"by_the_defects": 2.2, "in_the_pure_crystal": 5.5}, "2 THz": {"by_the_defects": 7.9, "in_the_pure_crystal": 6.8}, "3 THz": {"by_the_defects": 63, "in_the_pure_crystal": 24}, "4 THz": {"by_the_defects": 130, "in_the_pure_crystal": 42}, "6 THz": {"by_the_defects": 110, "in_the_pure_crystal": 55}}}, "lowest_resonance": {"frequency_THz": 4.7}, "the_neighbours_of_the_empty_site": [{"to": "4 P", "distance_Å": 2.23}], "Al's_neighbours_in_the_pure_crystal": [{"to": "4 P", "distance_Å": 2.37, "stretching_constant_eV_per_Å2": 6.5}]}, "PBEsol": {"mean_conductivity_at_300_K_without_free_carriers_W_per_m_K": {"pure": 84.3, "1e17 per cm³": 84.0, "1e18 per cm³": 82.0, "1e19 per cm³": 68.9, "1e20 per cm³": 37.1, "1e21 per cm³": 13.7}, "defects_per_cm3_that_lower_it_by": {"a tenth": 4.4e+18, "half": 7.1e+19}, "with_1e20_defects_per_cm3": {"fall_at_300_K_percent": 56, "added_thermal_resistivity_at_300_K_m_K_per_kW": 15, "other_conductivities_W_per_m_K": {"at 200 K": {"pure": 153, "with_defects": 52.8}, "at 400 K": {"pure": 57.6, "with_defects": 29.4}, "at 600 K": {"pure": 34.6, "with_defects": 21.1}, "with boundaries that limit free paths to 20 nm, at 300 K": {"pure": 12.0, "with_defects": 8.16}, "with boundaries that limit free paths to 100 nm, at 300 K": {"pure": 28.6, "with_defects": 14.3}, "with boundaries that limit free paths to 1000 nm, at 300 K": {"pure": 57.2, "with_defects": 23.2}}, "below_which_half_of_the_heat_is_carried_by_relaxation_times_at_300_K": {"frequency_THz": {"pure": 2.6}, "free_path_nm": {"pure": 310}}, "mean_scattering_rates_of_phonons_at_300_K_per_ns": {"1 THz": {"by_the_defects": 0.58, "in_the_pure_crystal": 3.0}, "1.5 THz": {"by_the_defects": 3.3, "in_the_pure_crystal": 6.0}, "2 THz": {"by_the_defects": 13, "in_the_pure_crystal": 7.8}, "3 THz": {"by_the_defects": 98, "in_the_pure_crystal": 37}, "4 THz": {"by_the_defects": 120, "in_the_pure_crystal": 71}, "6 THz": {"by_the_defects": 130, "in_the_pure_crystal": 87}}}, "lowest_resonance": {"frequency_THz": 4.5}, "the_neighbours_of_the_empty_site": [{"to": "4 P", "distance_Å": 2.17}], "Al's_neighbours_in_the_pure_crystal": [{"to": "4 P", "distance_Å": 2.37, "stretching_constant_eV_per_Å2": 6.3}]}}, "agreement": "At 300 K, 1e20 of these defects per cm³ lower the mean conductivity by 57% in r²SCAN, 59% in HSE06 and 56% in PBEsol. So the methods roughly agree on the added resistivity, whose largest value is 1.21 times the smallest. The lowest resonance is at 4.9 THz in r²SCAN, 4.7 THz in HSE06 and 4.5 THz in PBEsol.", "structure": {"host": {"cell_in_Å": {"r²SCAN": {"a": 5.473}, "HSE06": {"a": 5.47}, "PBEsol": {"a": 5.471}}, "sites_in_r²SCAN": [["Al", "4a", 0.0, 0.0, 0.0], ["P", "4c", 0.25, 0.25, 0.25]], "starting_structure": "a measured one from the Crystallography Open Database"}, "nearby_atoms_in_r²SCAN_in_Å_from_the_empty_site_with_x_along_a_and_y_in_the_plane_of_a_and_b": [["P", 1.29, 1.29, 1.29], ["P", -1.29, -1.29, 1.29], ["P", -1.29, 1.29, -1.29], ["P", 1.29, -1.29, -1.29], ["Al", 2.67, 2.67, 0.07], ["Al", -2.67, -2.67, 0.07], ["Al", -0.07, 2.67, -2.67], ["Al", -0.07, -2.67, 2.67], ["Al", 2.67, -0.07, -2.67], ["Al", -2.67, -0.07, 2.67], ["Al", -2.67, 0.07, -2.67], ["Al", 2.67, 0.07, 2.67], ["Al", 2.67, -2.67, -0.07], ["Al", 0.07, -2.67, -2.67], ["Al", -2.67, 2.67, -0.07], ["Al", 0.07, 2.67, 2.67]]}, "notes": {"on all the methods": ["These values are for this defect alone, spread at random, with no clusters or precipitates. The higher concentrations may be far more than the crystal can dissolve.", "A charged defect comes with free carriers or with other defects that balance its charge, and their own scattering is left out, as is any heat that carriers conduct. For a shallow dopant, the free carriers can scatter more than the dopant does.", "The charge's pull on the ions is included only within the supercell. In 16 tests in r²SCAN, carrying it on to 11 Å by Coulomb's law typically raised the added resistivity by about 10% (from −4 to +21%), so it's probably a little low here, unless other charges screen that pull. The rates at the lowest frequencies typically rose by half, and at most nearly threefold, while some others fell. In 56 more tests it moved the lowest resonance by over 10% in about a tenth, and at most by a factor of two.", "Spin–orbit coupling is left out.", "In r²SCAN, the added resistivity at 1e20 per cm³ changes by 0.16% without the finest mesh of wavevectors, by relaxation times, and by 24% if the second neighbours' own force constants come from the strain alone. So the change in the bonds reaches far, and some of it probably lies beyond the atoms that were moved.", "The pure crystal's own force constants and scattering rates were calculated once beforehand, in 86 core-hours, which the runs below leave out.", "VASP prints its BRMIX warning once in a charged cell's first, rough run, since that starts from neutral atoms' density. That one is harmless."], "on PBEsol": ["Left free, it lost some of the symmetry of r²SCAN's structure in the small supercell, but gained under 1 meV by that. The single k-point lacks that symmetry too and is the likely cause, so it was relaxed again with the symmetry held, and that is the structure used."]}, "run_times": ["r²SCAN relaxation in VASP, 4 runs (63 to 215 atoms): 248 to 613 s each on 32 vCPUs (AMD EPYC, Intel Xeon).", "r²SCAN relaxation in VASP (63 atoms): 49 s on 16 vCPUs (AMD EPYC).", "r²SCAN force constants in VASP (63 atoms): 261 s on 16 vCPUs (AMD EPYC).", "the change in the force constants, and the supercell's stability, 4 runs: 2 s each on 4 vCPUs (AMD EPYC).", "r²SCAN force constants in VASP (215 atoms): 1,032 s on 32 vCPUs (Intel Xeon).", "the T-matrix, and the Boltzmann equation in phono3py, 3 runs: 230 to 393 s each on 16 vCPUs (AMD EPYC).", "the scattering's phase shifts, for any resonances, 3 runs: 106 to 107 s each on 16 vCPUs (AMD EPYC).", "HSE06 relaxation in VASP (63 atoms): 491 s on 16 vCPUs (AMD EPYC).", "HSE06 force constants in VASP (63 atoms): 450 s on 16 vCPUs (AMD EPYC).", "PBEsol relaxation in VASP, 2 runs (63 atoms): 91 to 114 s each on 16 vCPUs (AMD EPYC).", "PBEsol force constants in VASP (63 atoms): 78 s on 16 vCPUs (AMD EPYC)."]}